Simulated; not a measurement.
{"formula": "PtCu5Zn4", "space_group": "C2/m", "property": "optical response and colour of a metal", "method": {"name": "r²SCAN", "program": "dft", "known_error": "In our tests on 21 metals, its reflectance near 633 nm missed the measured one by 4 percentage points in the median, but by 19 to 28 in copper, TiN and AuAl₂, and in an earlier test by 38 in VN."}, "notes": ["The spectrum is that of independent particles, without local fields or spin–orbit coupling. The free electrons' damping isn't calculated, but taken as 0.1 eV. The transitions between bands are smeared by 0.1 eV, and their lifetimes, which would smooth peaks and dips, are left out.", "A reflectance is a flat surface's at normal incidence, and the colour is that of its mirror reflection in daylight. They and ε are means over polarisations. The film is free-standing and has that mean ε, and the sunlight is AM1.5G. The sphere is far smaller than the wavelength, and a value for a range is a mean over photon energy.", "r²SCAN puts the filled d bands of Cu too high, so any transitions from them begin too low, in a true metal by some tenths of an eV.", "The lowest plasmon is taken as the first energy at which ε₁ rises through zero with an ε₂ under 2, or under 5 if that zero is sharp. The strongest peak of energy loss can lie far higher. Over 8 eV ε₁ often grazes zero, so the plasmon can be many eV wide, and another zero could have counted. Its energy hasn't been tested against measurement."], "structure": {"cell": {"a": 13.401, "b": 3.736, "c": 5.214, "beta": 103.94}, "sites": [["Pt", "2a", 0, 0, 0], ["Cu", "2c", 0, 0, 0.5], ["Cu", "4i", 0.2003, 0, 0.6006], ["Cu", "4i", 0.3959, 0, 0.2027], ["Zn", "4i", 0.2007, 0, 0.1008], ["Zn", "4i", 0.4018, 0, 0.6898]], "relaxed_in": "r²SCAN", "starting_structure": "a calculated one from the Alexandria database"}, "values": {"unscreened_plasma_energy_of_free_electrons_eV": 7.1, "least_unscreened_plasma_energy_over_polarisations_eV": 6.76, "polarisation_of_plasmon_and_onset": "none, as they are those of the mean ε", "lowest_plasmon_eV": 11.88, "interband_onset_eV": null, "reflectance_percent": {"450 nm": 52, "550 nm": 64, "633 nm": 77, "650 nm": 79}, "permittivity_at_633_nm": {"ε1": -13, "ε2": 8.1}, "interband_ε2": {"0.5 eV": 129, "0.75 eV": 49, "1 eV": 27, "1.25 eV": 16, "1.5 eV": 9.6, "2 eV": 7.5, "3 eV": 9.5, "5 eV": 6.3}, "plasmonic_quality_−ε1/ε2_at_633_nm": 1.6, "colour_CIELAB": {"L*": 85, "a*": 4, "b*": 12, "C*": 13}, "sunlight_absorbed_by_an_opaque_piece_percent": 23, "daylight_through_a_10_nm_film_percent": 39, "width_of_hyperbolic_range_eV": 0.0, "absorption_of_a_small_sphere_in_water_um2_per_um3": {"400 to 700 nm": 24, "700 to 1350 nm": 1.9}, "mean_interband_ε2_from_800_to_2500_nm": 37}, "ground_state": {"method": "r²SCAN", "program": "dft", "energy_above_hull_meV_per_atom": 23, "magnetic_order": "none"}, "notes_on_the_results": {"notes": ["The free electrons' plasma energy is 7.10 eV (7.3 along b, 7.2 at 45° from c and 6.8 at 31° from a). With the transitions between bands, the lowest plasmon lies at 11.88 eV, where the mean ε₁ rises through zero and ε₂, with the free electrons' part, is 1.9.", "Up to 8 eV, the mean ε₂ of the transitions between bands has a local peak of 9.5 at 3.0 eV. It is already over 1 at 0.3 eV, the lowest energy that is looked at, so no onset is given. A clear window, in which it stays under 1 just above the plasmon, is looked for only where the plasmon lies under 5 eV.", "At 633 nm, by axis, ε is −16 + 7.2i at 31° from a, −13 + 7.1i along b and −10 + 10i at 17° from c. Depending on the polarisation, the reflectance runs from 68 to 83%, a contrast of 15 points.", "The absorption of a small sphere of it in water has no strong, clear peak between 0.5 and 5 eV, but rises to 81 μm² per μm³ by 5 eV. The sphere's plasmon needs ε₁ near −3.5 and a small ε₂."]}, "run_times": {"this_property": ["r²SCAN single point with independent-particle optics (10 atoms, 540 k-points, 270-point k-mesh for the optics, 129 bands, k·p interpolation between the k-points): 78 s on 16 vCPUs (Intel Xeon)."]}}